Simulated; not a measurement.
{"formula": "PrC6N9", "space_group": "Cmcm", "property": "electric field gradients and quadrupole couplings", "method": {"name": "r²SCAN", "program": "our DFT code", "known_error": "In our tests on 74 crystals, 83 quadrupole couplings of various elements lay typically 10% from the measured ones, and within 25% four times in five, though small ones can be far off."}, "notes": ["The gradients are for atoms at rest. Vzz is the tensor's principal value of largest size. A coupling is the size of eQVzz/h, for the isotope's tabulated quadrupole moment Q (Stone, IAEA, INDC(NDS)-0833, 2021). A site's number counts its element's sites in the structure's order.", "Any hyperfine field from the 4f moments of Pr is left out.", "The remaining notes are on the crystal's structure and ground state.", "Pr is calculated as trivalent, with its 4f electrons held in the core, so their moment and levels are left out. Its PAW file is pslibrary's, regenerated with an added f projector that was set by agreement with VASP.", "The gap in r²SCAN is usually too narrow, but the 4f levels that are left out, above all Pr's and Tb's, can really lie inside a wide gap, and make the real one narrower still."], "caution": "Some of these results are doubtful; see the notes after them.", "structure": {"cell": {"a": 7.902, "b": 11.626, "c": 10.304}, "sites": [["Pr", "4c", 0, 0.2138, 0.25], ["C", "8g", 0.1417, 0.9146, 0.25], ["C", "16h", 0.1427, 0.3554, 0.5493], ["N", "4c", 0, 0.9714, 0.25], ["N", "8f", 0, 0.3416, 0.0113], ["N", "8g", 0.2271, 0.3691, 0.25], ["N", "16h", 0.2234, 0.1357, 0.0956]], "relaxed_in": "r²SCAN", "starting_structure": "a calculated one from the Materials Project"}, "values": {"sites": {"Pr": {"Vzz_1e21_V_per_m2": null}, "C1": {"Vzz_1e21_V_per_m2": -2.78, "asymmetry": 0.19}, "C2": {"Vzz_1e21_V_per_m2": -2.78, "asymmetry": 0.11}, "N1": {"Vzz_1e21_V_per_m2": 7.97, "asymmetry": 0.61, "Vzz_axis": "along a", "isotope": "14N", "quadrupole_coupling_size_MHz": 3.94, "highest_NQR_line_MHz": 3.56}, "N2": {"Vzz_1e21_V_per_m2": 7.84, "asymmetry": 0.55, "Vzz_axis": "along a", "isotope": "14N", "quadrupole_coupling_size_MHz": 3.87, "highest_NQR_line_MHz": 3.44}, "N3": {"Vzz_1e21_V_per_m2": 3.12, "asymmetry": 0.94, "Vzz_axis": "at 88° to its shortest bond (to C)", "isotope": "14N", "quadrupole_coupling_size_MHz": 1.54, "highest_NQR_line_MHz": 1.52}, "N4": {"Vzz_1e21_V_per_m2": -3.27, "asymmetry": 0.88, "Vzz_axis": "towards a neighbouring C", "isotope": "14N", "quadrupole_coupling_size_MHz": 1.62, "highest_NQR_line_MHz": 1.57}}}, "ground_state": {"method": "r²SCAN", "program": "our DFT code", "energy_above_hull_meV_per_atom": 277, "magnetic_order_without_4f_moments": "none"}, "notes_on_the_results": {"notes": ["In 10²¹ V/m², Vzz comes out as −11.3 (asymmetry 0.25) at Pr. That isn't given as a value, since the 4f electrons are frozen as a round shell, which leaves out their own gradient.", "By Löwdin's projections, N1's p orbital along the axis of Vzz holds 1.12 electrons, and the two across it 1.48 each on average; N2's p orbital along the axis of Vzz holds 1.12 electrons, and the two across it 1.48 each on average; N4's p orbital along the axis of Vzz holds 1.41 electrons, and the two across it 1.24 each on average. These counts move charge from anions to cations, so they compare only between sites with like neighbours, and to about 0.03 electron. In our tests such counts followed large changes of a gradient, but not always those of about 10%.", "Where the asymmetry is near 1, Vzz's sign and axis say little."]}, "run_times": {"this_property": ["Our DFT code, r²SCAN single point with electric field gradients (32 atoms, 96 k-points): 11 s on 16 vCPUs (Intel Xeon).", "Our DFT code, r²SCAN single point (32 atoms, 96 k-points): 7 s on 16 vCPUs (AMD EPYC).", "Together these used 4.8 vCPU-minutes."]}}